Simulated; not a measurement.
{"material": "Pm-3m FeRh(110) on Pm-3m Ni₃Si(110)", "family": "joints between two conductors", "design": {"substrate": "Ni3Si", "film": "FeRh", "fit": 1}, "method": "One abrupt interface between two stoichiometric slabs in vacuum, at 0 K, with the film strained to the substrate. Indices are on the axes of each space group's standard setting. Each crystal was relaxed beforehand in r²SCAN+rVV10 in VASP. The learned potential PET-MAD ranked its faces and endings, and with D3 chose the arrangement, and but for magnetic metals and some other magnets set the film's thinning and inner displacements and each slab's far face, which DFT holds as they are. r²SCAN+rVV10 in our DFT code (PAW, 480 eV, dipole correction) relaxed up to 6 Å on each side of the interface, and the same atoms of each slab alone, for up to three pairs of endings. The values are those of the pair with the highest work of separation less the cost of its two cuts, which is the potential's less what the bare slabs gain in DFT.", "check_against_measurements": {"summary": "The works were compared with published values for 30 pairs. The 6 pairs of solid elements, whose values rest on estimated surface energies, were 0.27 J/m² off (root mean square), but the 24 of a metal on a carbide, nitride or boride, mostly measured as liquid drops and then raised by 28% (the median by which the solid metals' calculated surface energies exceed their liquids' measured surface tensions), were 1.3 J/m² too high on average, and their differences hardly beat predicting none (1.15 against 1.26 J/m²). The work functions of 41 faces, nearly all of elements, were 0.31 eV off, and 0.11 eV too low on average. Works between other compounds, and the distance, are unchecked. About a fifth of the library was added after this comparison: most of its magnets, ordered alloys and semimetals, every crystal of over 24 atoms, and those with Pr, Nd or a noble gas.", "properties": {"work of separation": {"bar": "missed, with an error in a change of 1.18 J/m², against a bar of 0.45 and 1.44 for predicting no change", "least_change_taken_as_resolved": "1.45 J/m²"}, "contact potential": {"bar": "missed, with an error in a change of 0.41 eV, against a bar of 0.30 and 0.82 for predicting no change", "least_change_taken_as_resolved": "0.45 eV"}}}, "warnings": ["r²SCAN often makes a magnetic metal's moments too large, as it may FeRh's.", "Nothing tests how far the two crystals would react in time, or whether this interface could be grown. Other faces, endings or oxygen contents can give very different values."], "substrate": {"formula": "Ni3Si", "space_group": "Pm-3m", "lattice_lengths_A": [3.458, 3.458, 3.458], "face": "(110)", "cells_in_the_ending": 1, "outer_planes_before_relaxing": "Ni₂, NiSi at 1.2 Å, Ni₂ at 2.4 Å", "on_the_relaxed_bare_face": "each element's outermost atom lies at a depth of 0.0 Å for Ni and 1.1 Å for Si", "bare_work_function_eV": 4.46}, "film": {"formula": "FeRh", "space_group": "Pm-3m", "lattice_lengths_A": [2.984, 2.984, 2.984], "face": "(110)", "cells_in_the_ending": 1, "outer_planes_before_relaxing": "FeRh, FeRh at 2.1 Å", "on_the_relaxed_bare_face": "each element's outermost atom lies at a depth of 0.0 Å for Fe and 0.2 Å for Rh", "note": "The lattice lengths are the unstrained crystal's, and the bare levels the strained film's.", "bare_work_function_eV": 4.85}, "fit": "4 cells of FeRh(110) on 3 of Ni₃Si(110), with [001] along [1-11], in 50.7 Å² and 108 atoms; the film is strained by +0.3% and +0.3% in the plane and −0.4% along its normal", "values": {"work_of_separation_J_per_m2": 4.54, "shortest_distance_across_A": 2.33, "contact_potential_eV": 0.39}, "standard_errors": {}, "definitions": {"work_of_separation_J_per_m2": "The energy to part the interface into two relaxed slabs, with the film still strained.", "shortest_distance_across_A": "The shortest distance between an atom of the substrate and one of the film.", "contact_potential_eV": "The film's work function less the substrate's, on the bare faces that join."}, "search": ["the learned potential PET-MAD, with D3's dispersion, relaxed 30 placings of 3 pairs of endings, and has a work of separation of 4.70 J/m² for this one", "Ni₃Si ends, before relaxing and in one cell of its face, in Ni₂, NiSi at 1.2 Å, Ni₂ at 2.4 Å", "FeRh ends, before relaxing and in one cell of its face, in FeRh, FeRh at 2.1 Å", "the potential has no spin, and was given V in place of Fe", "in the search, magnetic FeRh kept its bulk's structure throughout"], "other_endings": ["in the same DFT with Ni₃Si ending in NiSi, Ni₂ at 1.2 Å, NiSi at 2.4 Å, which ranks 0.59 J/m² behind: contact potential +0.16 eV and work of separation 3.96 J/m², with a bare work function of 4.69 eV for Ni₃Si and Fe–Ni nearest across (its joined cell's furthest atom, of Fe, moved 0.30 Å)", "in the same DFT with Ni₃Si ending in Ni, NiSi at 1.2 Å, Ni₂ at 2.4 Å (the cut goes through a plane of Ni₂, and leaves it partly filled, with Ni), which ranks 1.25 J/m² behind: contact potential +0.88 eV and work of separation 3.55 J/m², with a bare work function of 3.97 eV for Ni₃Si and Fe–Ni nearest across (its joined cell's furthest atom, of Ni, moved 0.64 Å)"], "bonding": "shortest distance across 2.33 Å (Fe–Ni, the film's atom first); contacts within 1.17 times their covalent radii and 0.7 Å of both atoms' shortest: Fe–Ni 25.6 per nm² at 2.33–2.76 Å, Rh–Ni 15.8 per nm² at 2.50–2.56 Å, Fe–Si 2.0 per nm² at 2.81 Å", "magnetism": ["bulk FeRh is ferromagnetic, with 3.4 µB on Fe and 1.1 µB on Rh and 4.4 µB for each formula unit, which came lowest from 4 collinear starts in VASP's r²SCAN before it was relaxed, by 55 meV for each magnetic atom; longer and non-collinear orders weren't tried, and the real crystal's may differ", "in our DFT code's spheres, which differ from VASP's, its magnetic atoms nearest the interface have 3.2 to 3.4 µB on Fe, against 3.5 µB on Fe at the bare face; inside the slab they have 3.4 µB on Fe", "with spins started as in the bulk, the joined cell has 109.6 µB, and its parts 104.9"], "moments_of_the_structures_atoms_bohr_magnetons": [0.0, -0.0, 0.01, 0.01, 0.03, -0.0, 0.03, 0.04, 0.05, -0.01, 0.06, 0.04, 0.08, -0.01, 0.13, 0.16, 0.22, -0.02, 0.49, 0.52, 0.0, -0.0, 0.01, 0.01, 0.03, -0.0, 0.03, 0.03, 0.05, -0.01, 0.05, 0.04, 0.09, -0.01, 0.16, 0.17, 0.35, -0.02, 0.58, 0.53, 0.0, -0.0, 0.01, 0.01, 0.03, -0.0, 0.04, 0.03, 0.05, -0.01, 0.04, 0.07, 0.1, -0.01, 0.17, 0.13, 0.26, -0.03, 0.5, 0.51, 3.45, 1.02, 3.45, 1.09, 3.44, 1.1, 3.45, 1.1, 3.4, 1.08, 3.27, 0.99, 3.45, 1.02, 3.45, 1.09, 3.44, 1.1, 3.45, 1.1, 3.41, 1.07, 3.25, 0.93, 3.45, 1.02, 3.45, 1.09, 3.44, 1.1, 3.45, 1.1, 3.41, 1.07, 3.35, 0.91, 3.46, 1.02, 3.45, 1.09, 3.44, 1.1, 3.44, 1.1, 3.41, 1.06, 3.42, 0.96], "structure": {"cell_A": [[3.458, 4.89, 0.0], [-6.916, 4.89, 0.0], [0.0, 0.0, 38.4]], "symbols": "Ni Si Ni Ni Ni Si Ni Ni Ni Si Ni Ni Ni Si Ni Ni Ni Si Ni Ni Ni Si Ni Ni Ni Si Ni Ni Ni Si Ni Ni Ni Si Ni Ni Ni Si Ni Ni Ni Si Ni Ni Ni Si Ni Ni Ni Si Ni Ni Ni Si Ni Ni Ni Si Ni Ni Fe Rh Fe Rh Fe Rh Fe Rh Fe Rh Fe Rh Fe Rh Fe Rh Fe Rh Fe Rh Fe Rh Fe Rh Fe Rh Fe Rh Fe Rh Fe Rh Fe Rh Fe Rh Fe Rh Fe Rh Fe Rh Fe Rh Fe Rh Fe Rh", "substrate_atoms": 60, "positions_from_the_learned_potential_A": [[-3.46, 4.89, 7.55], [-3.46, 7.34, 7.65], [-1.73, 8.55, 8.66], [-1.73, 6.12, 8.66], [-3.46, 7.34, 9.96], [-3.46, 4.89, 9.91], [-1.73, 6.11, 11.14], [-5.19, 3.67, 11.14], [-3.46, 4.89, 12.36], [-3.46, 7.34, 12.36], [-1.74, 8.56, 13.57], [-1.73, 6.11, 13.57], [-3.45, 7.33, 14.8], [-3.46, 4.9, 14.8], [-1.69, 6.11, 16.0], [-5.17, 3.68, 15.98], [-3.47, 4.96, 17.23], [-3.42, 7.32, 17.28], [-1.72, 8.54, 18.36], [-1.61, 6.14, 18.41], [-0.0, 0.0, 7.55], [0.0, 2.45, 7.65], [1.73, 3.66, 8.66], [-5.19, 6.12, 8.66], [-0.0, 2.45, 9.96], [-6.91, 4.89, 9.91], [-5.19, 6.11, 11.14], [1.73, 3.67, 11.14], [0.0, 0.0, 12.36], [-0.0, 2.45, 12.36], [1.73, 3.66, 13.57], [-5.19, 6.12, 13.57], [-0.01, 2.45, 14.8], [-0.0, 0.0, 14.79], [-5.19, 6.13, 15.99], [1.74, 3.65, 16.0], [-0.0, 0.02, 17.17], [-0.04, 2.46, 17.29], [1.85, 3.68, 18.41], [-5.29, 6.12, 18.39], [-0.0, 4.89, 7.55], [-3.46, 2.45, 7.65], [-1.73, 3.66, 8.66], [-1.73, 1.23, 8.66], [-3.46, 2.45, 9.96], [0.0, 4.89, 9.91], [1.73, 6.11, 11.14], [-1.73, 3.67, 11.14], [-0.0, 4.89, 12.36], [0.0, 7.34, 12.36], [-1.73, 3.67, 13.57], [1.73, 6.11, 13.56], [-3.46, 2.45, 14.77], [0.0, 4.88, 14.81], [1.7, 6.1, 15.98], [-1.76, 3.67, 16.0], [0.01, 4.81, 17.24], [-3.46, 2.45, 17.22], [-1.85, 3.65, 18.41], [-1.76, 1.25, 18.36], [-0.03, 3.67, 30.85], [-0.9, 6.11, 30.85], [-1.76, 4.89, 28.75], [0.83, 4.89, 28.75], [-0.03, 3.67, 26.65], [-0.9, 6.11, 26.65], [-1.76, 4.89, 24.54], [0.83, 4.89, 24.54], [-0.03, 3.67, 22.44], [-0.9, 6.11, 22.44], [-1.76, 4.89, 20.34], [0.83, 4.89, 20.34], [-3.49, 6.11, 30.85], [2.56, 3.67, 30.85], [1.7, 2.45, 28.75], [-2.62, 7.34, 28.75], [-3.49, 6.11, 26.65], [2.56, 3.67, 26.65], [1.7, 2.45, 24.54], [-2.62, 7.34, 24.54], [-3.49, 6.11, 22.44], [2.56, 3.67, 22.44], [1.7, 2.45, 20.34], [-2.62, 7.34, 20.34], [1.7, 6.11, 30.85], [-2.62, 3.67, 30.85], [-0.03, 7.34, 28.75], [-0.9, 2.45, 28.75], [1.7, 6.11, 26.65], [-2.62, 3.67, 26.65], [-0.03, 7.34, 24.54], [-0.9, 2.45, 24.54], [1.7, 6.11, 22.44], [-2.62, 3.67, 22.44], [-0.03, 7.34, 20.34], [-0.9, 2.45, 20.34], [-1.76, 8.56, 30.85], [0.83, 1.22, 30.85], [3.43, 4.89, 28.75], [-4.35, 4.89, 28.75], [-1.76, 8.56, 26.65], [0.83, 1.22, 26.65], [3.43, 4.89, 24.54], [-4.35, 4.89, 24.54], [-1.76, 8.56, 22.44], [0.83, 1.22, 22.44], [3.43, 4.89, 20.34], [-4.35, 4.89, 20.34]], "relaxed_positions_A": [[-3.46, 4.89, 7.55], [-3.46, 7.34, 7.65], [-1.73, 8.55, 8.66], [-1.73, 6.12, 8.66], [-3.46, 7.34, 9.96], [-3.46, 4.89, 9.91], [-1.73, 6.11, 11.14], [-5.19, 3.67, 11.14], [-3.46, 4.89, 12.36], [-3.46, 7.34, 12.36], [-1.73, 8.56, 13.57], [-1.73, 6.11, 13.57], [-3.45, 7.32, 14.81], [-3.46, 4.9, 14.81], [-1.7, 6.11, 16.01], [-5.18, 3.67, 16.01], [-3.46, 4.95, 17.23], [-3.41, 7.31, 17.31], [-1.71, 8.56, 18.42], [-1.62, 6.14, 18.43], [-0.0, 0.0, 7.55], [0.0, 2.45, 7.65], [1.73, 3.66, 8.66], [-5.19, 6.12, 8.66], [-0.0, 2.45, 9.96], [-6.91, 4.89, 9.91], [-5.19, 6.11, 11.14], [1.73, 3.67, 11.14], [0.0, 0.0, 12.36], [0.0, 2.45, 12.36], [1.73, 3.67, 13.58], [-5.19, 6.11, 13.58], [-0.01, 2.45, 14.81], [-0.0, -0.0, 14.8], [-5.2, 6.13, 16.01], [1.75, 3.64, 16.02], [0.0, 0.01, 17.22], [-0.04, 2.46, 17.31], [1.83, 3.66, 18.44], [-5.26, 6.12, 18.42], [-0.0, 4.89, 7.55], [-3.46, 2.45, 7.65], [-1.73, 3.66, 8.66], [-1.73, 1.23, 8.66], [-3.46, 2.45, 9.96], [0.0, 4.89, 9.91], [1.73, 6.11, 11.14], [-1.73, 3.67, 11.14], [0.0, 4.89, 12.36], [0.0, 7.34, 12.36], [-1.73, 3.67, 13.57], [1.73, 6.11, 13.58], [-3.46, 2.45, 14.78], [0.01, 4.88, 14.81], [1.71, 6.11, 16.01], [-1.75, 3.66, 16.0], [0.01, 4.81, 17.25], [-3.46, 2.45, 17.22], [-1.83, 3.63, 18.42], [-1.76, 1.22, 18.42], [-0.09, 3.67, 30.84], [-0.95, 6.12, 30.84], [-1.82, 4.9, 28.74], [0.78, 4.9, 28.74], [-0.09, 3.67, 26.63], [-0.95, 6.12, 26.63], [-1.82, 4.9, 24.51], [0.78, 4.91, 24.53], [-0.09, 3.68, 22.46], [-0.95, 6.15, 22.42], [-1.82, 4.89, 20.38], [0.73, 4.89, 20.4], [-3.54, 6.12, 30.84], [2.51, 3.67, 30.84], [1.64, 2.45, 28.74], [-2.68, 7.34, 28.74], [-3.54, 6.12, 26.63], [2.51, 3.67, 26.63], [1.64, 2.45, 24.51], [-2.68, 7.35, 24.53], [-3.54, 6.13, 22.46], [2.51, 3.72, 22.44], [1.63, 2.44, 20.42], [-2.79, 7.34, 20.37], [1.64, 6.12, 30.84], [-2.68, 3.67, 30.84], [-0.09, 7.34, 28.74], [-0.95, 2.45, 28.74], [1.64, 6.12, 26.63], [-2.68, 3.67, 26.63], [-0.09, 7.34, 24.53], [-0.95, 2.44, 24.53], [1.64, 6.12, 22.37], [-2.68, 3.65, 22.44], [-0.07, 7.35, 20.03], [-0.85, 2.44, 20.43], [-1.82, 8.56, 30.84], [0.78, 1.23, 30.84], [3.37, 4.9, 28.74], [-4.41, 4.9, 28.74], [-1.82, 8.56, 26.63], [0.78, 1.23, 26.63], [3.37, 4.9, 24.54], [-4.41, 4.88, 24.53], [-1.83, 8.55, 22.36], [0.78, 1.19, 22.46], [3.4, 4.92, 19.98], [-4.35, 4.89, 20.43]], "largest_force_eV_per_A": 0.061}, "notes_on_the_results": {"warnings": ["Real FeRh is ferromagnetic only above about 370 K, and an antiferromagnet below that (Barton et al., Sci. Rep. 7, 44397)."]}, "run_times": ["structure search with the learned potential PET-MAD and D3 (108 atoms): 155 s on 16 vCPUs (AMD EPYC).", "r²SCAN+rVV10 relaxation of a slab in our DFT code, 7 runs (48 to 108 atoms): 41 to 3,292 s each on 16 vCPUs (AMD EPYC, Intel Xeon).", "r²SCAN+rVV10 single point of a slab in our DFT code, 3 runs (108 atoms): 426 to 743 s each on 60 vCPUs (Intel Xeon).", "r²SCAN+rVV10 single point of a slab in our DFT code, 4 runs (48 to 60 atoms): 35 to 276 s each on 16 vCPUs (AMD EPYC, Intel Xeon)."]}